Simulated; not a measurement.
{"material": "amorphous Y₉₀Hf₅Ta₅ oxide", "family": "amorphous high-κ oxides", "design": {"base": "Y", "second": "Ta", "second_percent": 5, "third": "Hf", "third_percent": 5, "fourth": null, "fourth_percent": 0, "nitrogen": 0}, "nominal_atomic_percent": {"Hf": 1.94, "O": 61.17, "Ta": 1.94, "Y": 34.95}, "method": "One cell of this glass, which learned potentials quenched from the melt and DFT then relaxed. One cell's values scatter about the glass's. Springs kept the hot anions from pairing. So fast a quench leaves more disorder than a real glass has, and the composition may really crystallise or unmix. VASP then calculated the cells in r²SCAN+rVV10 at one k-point, without spin. A cell counts as relaxed if no force is over 0.15 eV/Å. A learned potential proposes how the ions follow a strain or a field, and directions in which it slides are pinned. That can leave one cell's modulus a fifth too high. The moduli are Voigt's averages, an upper bound. Neighbours are counted within 1.32 times the cation's usual distance to its three nearest anions, and their means are over the cations. The mean bond length averages each kind of bond's median. The formation energy is from the elements' crystals and molecules, whose runs had their own cutoff and k-meshes, with no correction. The electrons' responses are plain r²SCAN's. The spectrum is of independent electrons on a finer mesh, with the empty bands raised by HSE06's shift. Tauc's line is fitted where α is 30,000 to 200,000 per cm, and no gap is given where it ends well below the cells' lowest transitions. The index is at 633 nm, from ε∞ in a finite field, with that spectrum's dispersion.", "check_against_measurements": {"summary": "Against measurements on dense films and bulk glasses of oxides and oxynitrides, this method's mean error, and its root-mean-square error in a change, were: density 1% low and 5% (45 cases); Young's modulus 18% low and 21% (29 cases); index 1% high and 3% (34 cases); dielectric constant κ 3% low and 37% (76 cases); Tauc gap 13% low and 23% (31 cases, and 1 with no value). Over amorphous materials of all sorts, they were 1% high and 2% for 50 bond lengths, and 1% high and 13% for 53 coordination numbers. No formation energy or thermal conductivity was compared.", "properties": {"density": {"bar": "met", "least_change_taken_as_resolved": "12%"}, "Young's modulus": {"bar": "missed, with an error in a change of 21% (23% among films), against a bar of 11% and 64% for predicting no change", "least_change_taken_as_resolved": "26%"}, "refractive index": {"bar": "missed, with an error in a change of 4.1% among films, against a bar of 3.5% and 19% for predicting no change", "least_change_taken_as_resolved": "7%"}, "dielectric constant κ": {"bar": "missed, with an error in a change of 37% (45% among films), against a bar of 15% and 90% for predicting no change", "least_change_taken_as_resolved": "57%"}, "Tauc gap": {"bar": "missed, with an error in a change of 23%, against a bar of 9% and 39% for predicting no change", "least_change_taken_as_resolved": "26%"}, "mean bond length": {"bar": "missed, with an error in a change of 2.7% among films, against a bar of 2% and 22% for predicting no change", "least_change_taken_as_resolved": "4%"}, "mean coordination number": {"bar": "missed, with an error in a change of 13% (15% among films), against a bar of 10% and 69% for predicting no change", "least_change_taken_as_resolved": "17%"}}}, "atoms_in_the_cell": {"Hf": 2, "O": 63, "Ta": 2, "Y": 36}, "density_g_per_cm3": 5.597, "youngs_modulus_gpa": 116.609, "mean_coordination": 6.125, "mean_bond_length_angstrom": 2.264, "formation_energy_ev_per_atom": -3.788, "static_dielectric_constant": 18.774, "refractive_index": 2.009, "tauc_gap_ev": 5.397, "bulk_modulus_gpa": 112.183, "shear_modulus_gpa": 43.945, "electronic_dielectric_constant": 3.917, "hse06_gap_between_levels_at_gamma_ev": 5.204, "failures": [], "structure_from_the_learned_potential": {"cubic_cell_side_angstrom": 11.38, "positions_angstrom": {"Hf": [[9.186, 1.476, 3.732], [0.602, 10.362, 4.499]], "O": [[10.271, 10.674, 11.002], [5.366, 5.525, 4.784], [1.951, 8.621, 1.727], [5.009, 9.233, 9.631], [7.919, 5.437, 3.801], [0.741, 5.823, 7.076], [4.779, 0.887, 0.833], [10.124, 8.308, 8.34], [11.097, 0.885, 4.301], [10.819, 6.244, 4.282], [4.029, 7.754, 4.18], [2.19, 5.948, 1.719], [8.136, 11.082, 3.339], [9.456, 3.073, 7.322], [10.894, 5.199, 1.558], [7.152, 3.488, 5.597], [9.029, 6.334, 6.653], [1.117, 3.072, 8.08], [11.129, 0.232, 8.385], [3.361, 5.63, 7.322], [11.207, 10.072, 2.501], [6.021, 6.494, 7.524], [7.164, 10.861, 0.627], [9.278, 8.008, 1.893], [7.595, 2.298, 2.588], [2.405, 6.259, 10.035], [0.062, 7.679, 0.04], [3.478, 3.066, 6.632], [1.254, 8.441, 4.423], [5.076, 4.578, 1.855], [8.058, 3.123, 10.929], [8.183, 8.49, 10.294], [5.202, 3.14, 10.814], [5.191, 6.752, 10.743], [2.333, 5.263, 4.785], [7.236, 9.123, 6.984], [1.717, 3.059, 2.169], [6.02, 3.171, 8.253], [5.014, 10.745, 3.982], [0.647, 3.368, 5.507], [4.77, 2.178, 3.479], [5.548, 0.661, 6.459], [9.92, 3.378, 3.686], [2.087, 9.166, 10.001], [10.338, 9.628, 5.498], [2.593, 0.605, 9.034], [2.252, 11.271, 3.5], [8.093, 5.646, 9.743], [6.293, 7.484, 1.954], [8.101, 5.565, 1.192], [7.682, 0.27, 8.758], [8.865, 0.87, 5.705], [10.853, 5.555, 9.907], [4.336, 9.345, 0.945], [1.581, 11.363, 6.063], [1.284, 8.369, 7.268], [4.241, 8.606, 6.913], [1.702, 0.365, 0.346], [7.624, 8.175, 4.276], [9.998, 1.245, 1.847], [2.459, 3.066, 10.685], [10.867, 3.064, 10.958], [5.094, 0.619, 9.449]], "Ta": [[7.867, 6.986, 2.749], [1.829, 4.25, 6.745]], "Y": [[9.18, 10.444, 1.481], [9.356, 10.25, 9.148], [3.716, 10.891, 10.761], [0.21, 7.47, 2.469], [3.977, 2.459, 8.995], [1.576, 10.388, 7.99], [3.108, 7.445, 0.298], [9.387, 3.493, 1.312], [8.005, 7.275, 8.272], [6.351, 3.81, 3.561], [6.412, 4.906, 11.182], [4.286, 7.209, 8.736], [0.865, 1.63, 10.008], [0.674, 7.232, 9.127], [6.69, 1.36, 10.669], [5.83, 7.666, 5.573], [11.075, 1.604, 6.554], [3.514, 9.51, 2.99], [5.699, 10.44, 7.934], [3.821, 2.815, 1.161], [9.458, 6.79, 11.228], [8.275, 10.081, 5.284], [5.308, 4.517, 6.723], [7.37, 1.881, 7.11], [3.817, 5.789, 3.25], [2.579, 7.329, 5.884], [1.06, 4.741, 11.366], [10.779, 7.534, 6.134], [3.863, 0.966, 5.059], [0.74, 9.747, 0.284], [0.83, 1.1, 2.243], [9.48, 3.958, 9.353], [6.257, 8.742, 0.018], [6.111, 0.469, 2.517], [0.591, 4.45, 3.523], [9.148, 4.593, 5.47]]}}, "structure_relaxed_by_dft": {"cubic_cell_side_angstrom": 11.35, "positions_angstrom": {"Hf": [[9.162, 1.466, 3.705], [0.592, 10.338, 4.466]], "O": [[10.267, 10.669, 10.954], [5.351, 5.521, 4.77], [1.954, 8.617, 1.725], [5.018, 9.203, 9.614], [7.911, 5.413, 3.811], [0.724, 5.806, 7.043], [4.769, 0.877, 0.836], [10.096, 8.272, 8.324], [11.068, 0.884, 4.272], [10.777, 6.231, 4.273], [4.011, 7.734, 4.172], [2.156, 5.947, 1.741], [8.121, 11.045, 3.32], [9.43, 3.061, 7.299], [10.845, 5.209, 1.542], [7.127, 3.483, 5.588], [8.987, 6.312, 6.647], [1.111, 3.057, 8.058], [11.104, 0.22, 8.345], [3.341, 5.599, 7.309], [11.184, 10.052, 2.484], [5.987, 6.49, 7.502], [7.14, 10.829, 0.62], [9.25, 7.99, 1.886], [7.57, 2.289, 2.564], [2.407, 6.227, 10.019], [0.073, 7.662, 0.042], [3.473, 3.038, 6.6], [1.24, 8.417, 4.421], [5.056, 4.561, 1.846], [8.036, 3.114, 10.886], [8.179, 8.472, 10.284], [5.174, 3.118, 10.787], [5.186, 6.733, 10.718], [2.331, 5.224, 4.778], [7.221, 9.1, 6.979], [1.696, 3.07, 2.137], [6.011, 3.18, 8.254], [5.025, 10.701, 4.007], [0.608, 3.367, 5.486], [4.756, 2.174, 3.468], [5.545, 0.672, 6.443], [9.892, 3.366, 3.649], [2.105, 9.131, 9.974], [10.306, 9.637, 5.502], [2.587, 0.591, 9.005], [2.255, 11.259, 3.481], [8.075, 5.633, 9.723], [6.253, 7.448, 1.989], [8.063, 5.55, 1.196], [7.662, 0.272, 8.73], [8.843, 0.886, 5.68], [10.833, 5.534, 9.879], [4.34, 9.319, 0.956], [1.587, 11.341, 6.03], [1.283, 8.334, 7.257], [4.215, 8.603, 6.901], [1.718, 0.366, 0.348], [7.623, 8.15, 4.283], [9.968, 1.229, 1.823], [2.447, 3.041, 10.648], [10.837, 3.048, 10.927], [5.079, 0.616, 9.416]], "Ta": [[7.853, 6.956, 2.75], [1.82, 4.238, 6.716]], "Y": [[9.155, 10.409, 1.453], [9.333, 10.227, 9.111], [3.716, 10.855, 10.734], [0.217, 7.443, 2.451], [3.951, 2.451, 8.966], [1.586, 10.357, 7.944], [3.102, 7.421, 0.31], [9.356, 3.478, 1.302], [7.969, 7.262, 8.261], [6.338, 3.802, 3.55], [6.393, 4.876, 11.134], [4.263, 7.199, 8.723], [0.845, 1.602, 9.976], [0.672, 7.209, 9.108], [6.67, 1.356, 10.641], [5.815, 7.658, 5.552], [11.039, 1.594, 6.526], [3.517, 9.495, 2.99], [5.676, 10.414, 7.909], [3.807, 2.797, 1.163], [9.44, 6.76, 11.204], [8.234, 10.074, 5.278], [5.3, 4.507, 6.705], [7.353, 1.884, 7.098], [3.811, 5.772, 3.24], [2.565, 7.299, 5.87], [1.064, 4.71, 11.332], [10.732, 7.53, 6.12], [3.839, 0.981, 5.065], [0.75, 9.725, 0.279], [0.827, 1.104, 2.225], [9.459, 3.95, 9.313], [6.249, 8.698, 0.037], [6.095, 0.464, 2.519], [0.582, 4.446, 3.504], [9.15, 4.573, 5.463]]}}, "run_times": ["melt and quench on the learned potential PET-MAD-S 1.6 (with VASP's single points, to correct its pressure), 6 runs (98 to 103 atoms): 4,434 to 15,657 s each on 4 vCPUs (AMD EPYC).", "r²SCAN+rVV10 relaxation in VASP, 6 runs (98 to 103 atoms): 269 to 985 s each on 16 vCPUs (AMD EPYC, Intel Xeon).", "r²SCAN response to a field in VASP, 4 runs (98 to 103 atoms): 2,258 to 3,347 s each on 16 vCPUs (AMD EPYC).", "r²SCAN+rVV10 force constants in VASP, 4 runs (98 to 103 atoms): 551 to 1,050 s each on 16 vCPUs (AMD EPYC, Intel Xeon).", "r²SCAN+rVV10 elastic constants in VASP, 6 runs (98 to 103 atoms): 718 to 1,918 s each on 16 vCPUs (AMD EPYC).", "HSE06 levels in VASP, 4 runs (98 to 103 atoms): 278 to 460 s each on 16 vCPUs (AMD EPYC).", "r²SCAN optical spectrum in VASP, 4 runs (98 to 103 atoms): 836 to 1,218 s each on 16 vCPUs (AMD EPYC, Intel Xeon)."]}